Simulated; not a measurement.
{"formula": "RhPdPt", "space_group": "P3m1", "property": "relaxed structure and formation energy", "method": {"name": "r²SCAN", "program": "dft", "known_error": "On alloys and other crystals with few anions or none in our tests, it missed measured formation enthalpies by 0.05 eV per atom and volumes by 1.5% on average. Its competing phases and elements may have used any of our builds. Put on one zero, their energies agreed within 0.13 meV per atom in nine of ten, but about one magnetic run in fifty ended in another state."}, "notes": ["A learned potential took the relaxation's first steps, and DFT finished it. No distortion of lower symmetry was looked for, except any that an order of spins or orbitals brings, so the crystal may be unstable against one.", "The values with spin–orbit coupling rest on a further run, with no atom moved and the spins started along c. All the others leave it out.", "The hull is built from a list of measured and predicted phases of these elements, in the same method. Most of those were relaxed by a learned potential and then loosely by DFT, which in a few left the potential's cell as it was.", "In our tests the cohesive energies of 22 transition metals missed by 0.4 eV per atom on average, and a compound carries its elements' errors in proportion.", "The states at the Fermi level are averaged over about 0.1 eV.", "The formation energy is relative to fcc Rh, fcc Pd (ferromagnetic in r²SCAN, unlike the real metal; the moments lower that metal by about 10 meV per Pd atom) and fcc Pt.", "Our list of phases has no other structure of this formula, so none was compared.", "The magnetic orders were compared without spin–orbit coupling, which is strong on Rh, and can change which is lowest.", "r²SCAN can give a metal moments that are too large, or that the real one lacks, and can choose the wrong order."], "structure": {"cell": {"a": 2.744, "c": 6.776}, "sites": [["Rh", "1a", 0, 0, 0], ["Pd", "1b", "1/3", "2/3", 0.3269], ["Pt", "1c", "2/3", "1/3", 0.6696]], "relaxed_in": "r²SCAN", "before_relaxation": {"source": "a calculated one from the Alexandria database", "space_group": "P3m1", "cell": {"a": 2.772, "c": 6.775}, "sites": [["Rh", "1a", 0, 0, 0], ["Pd", "1b", "1/3", "2/3", 0.3282], ["Pt", "1c", "2/3", "1/3", 0.6695]]}}, "values": {"formation_energy_eV_per_atom": 0.014, "energy_above_hull_meV_per_atom": 45, "cohesive_energy_eV_per_atom": 5.06, "band_gap_eV": 0.0, "states_at_fermi_level_per_eV_per_atom": 1.37, "unenhanced_sommerfeld_coefficient_mJ_per_K2_per_mol_of_atoms": 3.23, "density_g_per_cm3": 15.2, "volume_Å3_per_atom": 14.73, "magnetic_order": "ferromagnetic", "kind_of_order_is_decided_in_this_method": true, "net_moment_μB_per_formula_unit": 1.54, "formation_energy_with_spin_orbit_eV_per_atom": 0.013, "band_gap_with_spin_orbit_eV": 0.0, "states_at_fermi_level_with_spin_orbit_per_eV_per_atom": 1.31, "dimensions_of_bonding": 3, "is_polar": true, "nearest_neighbours_Å": {"Rh–Pd": 2.72, "Rh–Pt": 2.74}, "neighbours": {"Rh": "3 Pd at 2.72 Å, 3 Pt at 2.74 Å and 6 Rh at 2.74 Å [cuboctahedron]", "Pd": "3 Rh at 2.72 Å, 6 Pd at 2.74 Å and 3 Pt at 2.81 Å [cuboctahedron]", "Pt": "3 Rh at 2.74 Å, 6 Pt at 2.74 Å and 3 Pd at 2.81 Å [cuboctahedron]"}, "lowest_mixture_of_other_formulas": [{"formula": "Pd5Pt3", "space_group": "R-3m", "share_of_atoms": 0.444, "formation_energy_eV_per_atom": -0.035, "structure_is_from": "Alexandria"}, {"formula": "Rh3Pt", "space_group": "I4/mmm", "share_of_atoms": 0.444, "formation_energy_eV_per_atom": -0.023, "structure_is_from": "the Materials Project"}, {"formula": "PdPt", "space_group": "R-3m", "share_of_atoms": 0.111, "formation_energy_eV_per_atom": -0.04, "structure_is_from": "the Materials Project"}], "energy_above_that_mixture_meV_per_atom": 45}, "run_times": {"relaxation_and_ground_state": ["The learned potential PET-MAD, first guess at the structure, which DFT may not use (3 atoms): 15 s on 4 vCPUs (Intel Xeon).", "r²SCAN single point, 21 runs: from 8 s (3 atoms, 882 k-points, light settings) to 62 s (6 atoms, 486 k-points, spin-polarised, light settings) on 4 vCPUs (Intel Xeon), summing to 10 min.", "r²SCAN single point, 2 runs (spin-polarised): 11 s (12 atoms, 288 k-points, light settings) and 13 s (6 atoms, 2,304 k-points) on 16 vCPUs (AMD EPYC).", "r²SCAN relaxation (3 atoms, 1,125 k-points, spin-polarised, 5 steps): 34 s on 4 vCPUs (Intel Xeon).", "r²SCAN relaxation, 2 runs (spin-polarised): 8 s (6 atoms, 450 k-points, 4 steps) and 26 s (3 atoms, 4,608 k-points, 6 steps) on 16 vCPUs (AMD EPYC).", "r²SCAN single point with band energies (3 atoms, 4,608 k-points, bands at 449 k-points, spin-polarised): 10 s on 16 vCPUs (AMD EPYC).", "r²SCAN single point with density of states (3 atoms, 3,087 k-points, spin-polarised): 82 s on 4 vCPUs (Intel Xeon).", "r²SCAN+SOC single point with density of states (3 atoms, 3,087 k-points): 25 s on 16 vCPUs (AMD EPYC).", "Together these used 74 vCPU-minutes."]}}